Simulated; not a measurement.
{"formula": "Ba5Sb3F", "space_group": "I4/mcm", "property": "barrier to an ion's migration", "of": {"ion": "F", "charge": -1, "mechanism": "interstitial", "path": "the easiest"}, "method": {"name": "HSE06 in a supercell, on paths from nudged elastic bands in the learned potential PET-MAD", "program": "The DFT code, with UPET 0.3.1 and ASE 3.30 for the paths", "known_error": "In our tests on 21 barriers of charged defects in insulators, nearly all of them vacancies, HSE06 missed the measured one by 0.16 eV on average and was too low in 17, where r²SCAN missed by 0.13 eV."}, "notes": ["The barrier is the least energy, above the lowest form of one isolated interstitial, at which the hops that were found join into an endless path. The energy to make the interstitial, its binding to other defects, and zero-point motion are left out.", "The potential's own figures, the hops' lengths and the size corrections come from structures that the learned potential PET-MAD relaxed and DFT didn't. The potential was trained on r²SCAN, and has no notion of charge.", "Each energy has its own size correction, for the strain between the defect and its periodic copies, which the potential finds in a cell of 288 atoms.", "HSE06 samples the supercell's whole zone with a mesh of 2 k-points.", "The search follows a limited number of forms and hops, and can miss a lower path.", "Fixed settings of the search for hops, unless a run says otherwise: BFGS relaxes the defect's forms to 0.015 eV/Å or for 150 steps, whichever comes first. Each hop is first relaxed halfway along, in up to 5 of the roomiest ways past the atoms in between. Only hops that may bear on a barrier, and a few more, get a band, by one of those ways. Another way gets one only if its middle lies below that band's top, so a lower way can be missed. A band starts with 5 to 9 images between its ends, and has springs of 1 eV/Å² and the improved tangent. FIRE moves it to 0.3 eV/Å or for 25 steps, and then, with its top image climbing and looser limits for the others, to 0.04 eV/Å or for 80 steps. A band that passes a resting place is split there. A top image that hasn't settled is then moved on its own, by BFGS. A hop is given up if its ends relax to other places, if over 0.12 eV/Å is left on its top image, or if an atom jumps over 2.2 Å between images. In a larger cell BFGS relaxes each form and saddle to 0.01 eV/Å or for 110 steps, with a saddle kept from moving along its unstable mode, or along its band if none is found. It counts as lost there if its fastest atom's distance to one of its 4 nearest neighbours changes by over 0.3 Å. Any band still running 120 minutes into the search is stopped, and so is any relaxation at 180 minutes.", "Fixed settings of the denser bands in PET-MAD: up to 12 hops that still have no saddle, and may decide the easiest path or the barrier that was asked for, get such bands from two starts, and keep the lower. Those have 7 to 35 images between their ends, whatever number the run has set, and springs of 5 eV/Å². FIRE moves them whole for up to 250 steps, and only then do their top images climb, by BFGS. They are given up 220 minutes into the search, and in this potential the search's other two limits on time are 180 minutes longer than usual.", "Fixed settings of DFT's correction of a hop: it takes up to 10 quasi-Newton steps, which start from the potential's force constants and move no atom over 0.2 Å. They end once the next is predicted to change the energy by under 0.02 eV, or 0.06 after the last that is allowed, and that change is added. A saddle whose first forces reach 0.15 eV/Å (rms) is also tested by a step off it, if any step is left. HSE06 takes its own such steps after the semilocal functional's, from that one's geometry and force constants wherever it has settled the cell.", "The values leave out spin–orbit coupling.", "The remaining notes are on the crystal's structure and ground state.", "Without spin–orbit coupling, a narrow gap in r²SCAN+rVV10 of a compound of Sb, Te, Hg or Tl can be too wide as well as too narrow.", "With spin–orbit coupling a gap in r²SCAN+rVV10 is usually too narrow, so it needn't be nearer the real one than the gap without."], "caution": "Some of these results are doubtful; see the notes after them.", "structure": {"cell": {"a": 9.401, "c": 15.391}, "sites": [["Ba", "4c", 0, 0, 0], ["Ba", "16l", 0.1532, 0.6532, 0.1426], ["Sb", "4a", 0, 0, 0.25], ["Sb", "8h", 0.3488, 0.8488, 0], ["F", "4b", 0, 0.5, 0.25]], "relaxed_in": "r²SCAN+rVV10", "starting_structure": "a guess, made by putting other elements into another crystal's structure, and relaxing or resizing it with learned potentials"}, "values": {"barrier_eV": 0.6, "path_crosses_the_crystal": "in the ab plane", "hops_calculated_in_DFT": [{"between": "form A and form A", "length_Å": 2.91, "saddle_above_the_lowest_form_eV": 0.6}], "neighbours_of_the_moving_ion": {"at_the_limiting_saddle": "2 Ba at 2.39 Å and 1 Sb at 3.32 Å", "nearest_other_atom_there": "F at 3.36 Å", "nearest_Ba_there_had_they_not_moved": "2.18 Å"}, "size_correction_in_the_barrier_eV": 0.0, "by_the_learned_potential_alone": {"barrier_eV": 0.53, "energies_along_the_limiting_hop_without_size_correction_eV": [0.0, 0.11, 0.36, 0.53, 0.31, 0.11, 0.01], "limiting_hop_bows_by_Å": 0.6}}, "ground_state": {"method": "r²SCAN+rVV10", "program": "dft", "energy_above_hull_meV_per_atom": 0, "magnetic_order": "none"}, "notes_on_the_results": {"notes": ["The supercell has 72 atoms and repeats every 13.3 Å, with the crystal's lattice held. The interstitial is made by adding F⁻, against a uniform background charge, so no polaron goes with it. The lattice is r²SCAN+rVV10's, and HSE06's own could give another barrier. Nothing is added to HSE06 for the dispersion forces that the ground state's method has. The potential has no notion of charge, so its own energies may be those of another charge.", "In PET-MAD the perfect supercell is slightly unstable: relaxed from small random shifts, its atoms end up to 0.17 Å from their sites, and its energy falls by 0.8 meV per atom, or 0.06 eV in all. The hops are those of the distorted supercell, with one of each kind standing for the rest.", "As the potential relaxes it, without DFT, the interstitial can rest in several forms. Form A is at (0.16, 0.34, 0.20), with 4 Ba at 2.52 to 2.76 Å, 3 Sb at 3.38 to 3.81 Å and 1 F at 2.55 Å. Form B, which is 0.51 eV higher, is at (0.23, 0.16, 0.00), with 3 Ba at 2.46 to 2.55 Å and 1 Sb at 2.70 Å.", "The path also needs 1 other kind of hop, with a lower saddle, which this calculation left to the potential. The path that was followed crosses the crystal along ⟨110⟩. With other hops, which only the potential followed here and puts no higher than the limiting one, a path crosses the crystal in the ab plane.", "For comparison, r²SCAN+rVV10 by the DFT code puts the limiting saddle 0.72 eV above the same form of the interstitial, with the same correction for the cell's size, where HSE06 has 0.60.", "On the interstitial and the saddle as r²SCAN+rVV10 had relaxed them, HSE06 found forces of 0.05 and 0.04 eV/Å (rms), for which the change from relaxing, under 0.02 eV, was only estimated.", "Of 14 candidate hops, the potential has a finished band for 10. The search dropped 2 of the 14 beforehand, for lying over about 5 eV halfway or for sliding to another resting place. With no correction for the cell's size, it has the limiting hop's top at 0.53 eV. The lowest hops that this calculation left to the potential are one from form A to form A, in which 2 atoms move, but not in step, by 2.29 and 2.29 Å, with its top at 0.22 eV; one from form A to form A, in which 2 atoms move together, by 2.29 and 2.29 Å, at 0.30 eV; one from form B to form B, of 1.50 Å along ⟨110⟩, at 0.62 eV. Those with no finished band include one from form A to form B, of 4.36 Å, whose roughly relaxed middle lies at 0.92 eV.", "HSE06's barrier was sought only for the easiest path. In the semilocal functional, the easiest path takes 0.72 eV, and joining hops into one network in all three directions takes 1.72 eV without a size correction, by a calculation that rests partly on structures which only the potential relaxed. As the potential relaxes it, the path of the 1.72 eV hop bows 2.1 Å, so there may be other ways between its ends, which weren't followed.", "In the supercell the potential has 0.53 eV for the saddle that limits its own easiest path, and on the same structures, with no atom moved, a second potential, PET-OMat, has 0.51 eV."]}, "run_times": {"this_property": ["HSE06 single point (18 atoms, 2×2×2 k-mesh): 12 s on 16 vCPUs (AMD EPYC).", "HSE06 single point, 2 runs (73 atoms, 2 k-points, charged cell): 1.9 to 2.2 min each on 32 vCPUs (AMD EPYC).", "r²SCAN+rVV10 single point (18 atoms, 2×2×2 k-mesh): 11 s on 4 vCPUs (AMD EPYC).", "r²SCAN+rVV10 single point, 4 runs (73 atoms, 2 k-points, charged cell): 19 to 33 s each on 16 vCPUs, summing to 95 s.", "The learned potential PET-MAD, relaxations and nudged elastic bands for an interstitial's hops, then single points of the smaller cell in PET-OMat (73 atoms, at least 10 paths, minima and saddles relaxed again with 289 atoms): 2.0 h on 16 vCPUs (AMD EPYC).", "The learned potential PET-MAD, finite-difference Hessian to precondition DFT's steps, 2 runs (73 atoms): 54 to 57 s each on 4 vCPUs (AMD EPYC).", "Together these used 35 vCPU-hours."]}}